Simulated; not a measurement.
{"series": "Capture at the levels of Cd_Ga–F_i in wurtzite GaN", "what_changes": "the charge", "about": "These values are gathered from the members' own records, and the series may have further members that aren't given here. A pair of members is compared in the methods that have both. The methods disagree on it if two put it in opposite orders, each by more than any stated margin, and it's otherwise too close to tell if one is within that margin. Signs are counted likewise. A percentage is null where the mean size is within the margin. Agreement between methods doesn't show that they're right.", "quantities": [{"quantity": "the level above the valence band, in eV", "methods_and_checks": ["DFT, in supercells of 120 to 224 sites, with the screened hybrid HSE06, r²SCAN with 1/ε∞ of exact exchange (DD-r²SCAN), the middle-range hybrid HISS and plain r²SCAN. Each has its own band edges and its own curves, along the line between the two charges' minima. A small v is a vacancy. HSE06's levels passed their lab check, missing 55 measured ones, mostly in Si, Ge and GaN, by 0.13 eV on average (10% of the gap), while HISS's and r²SCAN's failed it. HSE06's differences within a host missed by 0.14 eV, nearly their own mean size, its only three in oxides were about 0.4 eV too shallow, and no gate oxide or silicon nitride was checked."], "members": [{"member": "(+1/0)", "note": "Its own record has further notes. It's outside the gap in r²SCAN. The search for starts, in HSE06 or r²SCAN, met a state well under its own lowest Cd_Ga–F_i(+1), at this charge or another, in which the host had rearranged further or another defect had formed. That state wasn't taken as a start.", "HSE06": 0.24, "DD-r²SCAN": 0.49, "HISS": 0.49, "r²SCAN": -0.05}, {"member": "(-1/-2)", "note": "Its own record has further notes.", "HSE06": 1.2, "DD-r²SCAN": 1.47, "HISS": 1.59, "r²SCAN": 0.76}], "agreement": {"margin": 0.03, "all methods": {"on_each_pair's_order": {"disagree": 0}}, "DD-r²SCAN against HSE06": {"on_each_member's_sign": {"disagree": 0}, "on_each_pair's_order": {"disagree": 0}, "mean_difference": 0.26, "mean_absolute_difference_as_percent_of_the_mean_size": 36.1, "mean_absolute_difference_in_changes_between_members_as_percent_of_their_mean_size": 2.1}, "HISS against HSE06": {"on_each_member's_sign": {"disagree": 0}, "on_each_pair's_order": {"disagree": 0}, "mean_difference": 0.32, "mean_absolute_difference_as_percent_of_the_mean_size": 44.4, "mean_absolute_difference_in_changes_between_members_as_percent_of_their_mean_size": 14.6}, "r²SCAN against HSE06": {"on_each_pair's_order": {"disagree": 0}, "mean_difference": -0.365, "mean_absolute_difference_as_percent_of_the_mean_size": 50.7, "mean_absolute_difference_in_changes_between_members_as_percent_of_their_mean_size": 15.6}}}, {"quantity": "the mean of the two charges' relaxation energies, in eV", "methods_and_checks": ["DFT, in supercells of 120 to 224 sites, with the screened hybrid HSE06, r²SCAN with 1/ε∞ of exact exchange (DD-r²SCAN), the middle-range hybrid HISS and plain r²SCAN. Each has its own band edges and its own curves, along the line between the two charges' minima. A small v is a vacancy. These missed their lab check: 20 in HSE06, mostly in GaN, were too large by 0.17 eV on average (53% of their mean), as an offset and not a factor, though changes within a host were good to 28%."], "members": [{"member": "(+1/0)", "note": "Its own record has further notes. r²SCAN's rests on an extended curve.", "HSE06": 0.43, "DD-r²SCAN": 0.47, "HISS": 0.59, "r²SCAN": 0.27}, {"member": "(-1/-2)", "note": "Its own record has further notes.", "HSE06": 0.75, "DD-r²SCAN": 0.8, "HISS": 0.96, "r²SCAN": 0.46}], "agreement": {"margin": 0.03, "all methods": {"on_each_member's_sign": {"disagree": 0}, "on_each_pair's_order": {"disagree": 0}}, "DD-r²SCAN against HSE06": {"on_each_member's_sign": {"disagree": 0}, "on_each_pair's_order": {"disagree": 0}, "mean_difference": 0.045, "mean_absolute_difference_as_percent_of_the_mean_size": 7.6, "mean_absolute_difference_in_changes_between_members_as_percent_of_their_mean_size": 3.1}, "HISS against HSE06": {"on_each_member's_sign": {"disagree": 0}, "on_each_pair's_order": {"disagree": 0}, "mean_difference": 0.185, "mean_absolute_difference_as_percent_of_the_mean_size": 31.4, "mean_absolute_difference_in_changes_between_members_as_percent_of_their_mean_size": 15.6}, "r²SCAN against HSE06": {"on_each_member's_sign": {"disagree": 0}, "on_each_pair's_order": {"disagree": 0}, "mean_difference": -0.225, "mean_absolute_difference_as_percent_of_the_mean_size": 38.1, "mean_absolute_difference_in_changes_between_members_as_percent_of_their_mean_size": 40.6}}}, {"quantity": "the classical barrier to capturing an electron, in eV, where the level is in the gap and the curves give one under 2.5", "methods_and_checks": ["DFT, in supercells of 120 to 224 sites, with the screened hybrid HSE06, r²SCAN with 1/ε∞ of exact exchange (DD-r²SCAN), the middle-range hybrid HISS and plain r²SCAN. Each has its own band edges and its own curves, along the line between the two charges' minima. A small v is a vacancy. These missed their lab check: half of 16 in HSE06 were 0.12 to 2.3 eV where the measured activation energy is under 0.09, so a high one doesn't show that the real capture is slow."], "members": [{"member": "(+1/0)", "note": "Its own record has further notes."}, {"member": "(-1/-2)", "note": "Its own record has further notes."}]}, {"quantity": "the classical barrier to capturing a hole, in eV, where the level is in the gap and the curves give one under 2.5", "methods_and_checks": ["DFT, in supercells of 120 to 224 sites, with the screened hybrid HSE06, r²SCAN with 1/ε∞ of exact exchange (DD-r²SCAN), the middle-range hybrid HISS and plain r²SCAN. Each has its own band edges and its own curves, along the line between the two charges' minima. A small v is a vacancy. These missed their lab check: half of 16 in HSE06 were 0.12 to 2.3 eV where the measured activation energy is under 0.09, so a high one doesn't show that the real capture is slow."], "members": [{"member": "(+1/0)", "note": "Its own record has further notes. DD-r²SCAN's rests on an extended curve.", "HSE06": 0.02, "DD-r²SCAN": 0.0, "HISS": 0.0}, {"member": "(-1/-2)", "note": "Its own record has further notes. HSE06's is 0.1 to 0.5, by where the extension begins. HISS's rests on an extended curve. In HSE06 the range of the hole's barrier includes an extension from a point at which two orbitals seem to mix, which tends to be too high."}]}]}